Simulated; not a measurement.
{"formula": "Li3NpS4", "space_group": "P2/c", "property": "relaxed structure and formation energy", "method": {"name": "r²SCAN", "program": "dft", "known_error": "On compounds of Pa to Cm in our tests, with or without rVV10, it missed over 50 measured formation enthalpies by 0.07 to 0.08 eV per atom and 147 volumes by 2.2% on average."}, "notes": ["A learned potential took the relaxation's first steps, and DFT finished it. No distortion of lower symmetry was looked for, except any that an order of spins or orbitals brings, so the crystal may be unstable against one.", "The values with spin–orbit coupling rest on a further run, with no atom moved and the spins started along c. All the others leave it out. With Pa to Cm we haven't tested the coupling's effect on the formation energy against measurement, and it can differ much between functionals and between programs.", "The hull is built from a list of measured and predicted phases of these elements, in the same method. Most of those were relaxed by a learned potential and then loosely by DFT, which in a few left the potential's cell as it was.", "In our tests the cohesive energies of Th to Cm missed by up to 1 eV per atom.", "A label such as Li1 counts that element's sites, in the structure's order.", "The formation energy is relative to bcc Li, α-Np and orthorhombic S₈.", "Our list of phases has no other structure of this formula, so none was compared.", "A partly filled 5f shell has several states in r²SCAN, and a calculation can end in one that is up to 0.1 eV per atom above the lowest, with another gap and another ranking of the magnetic orders.", "The moments on neptunium are the spins alone, without the orbital moment, which opposes the spin and is usually as large or larger. The real moments on neptunium, and their order, may be quite different, or they may vanish.", "Neptunium has no stable isotope, so this crystal is radioactive.", "With spin–orbit coupling a gap in r²SCAN is usually too narrow, so it needn't be nearer the real one than the gap without.", "r²SCAN can choose the wrong magnetic order, or give one to a crystal that really has none."], "values": {"formation_energy_eV_per_atom": -1.531, "energy_above_hull_meV_per_atom": 42, "cohesive_energy_eV_per_atom": 4.14, "band_gap_eV": 0.64, "gap_is_direct": true, "least_direct_gap_eV": 0.64, "density_g_per_cm3": 4.24, "volume_Å3_per_atom": 18.89, "magnetic_order": "antiferromagnetic", "kind_of_order_is_decided_in_this_method": true, "net_moment_μB_per_formula_unit": 0.0, "formation_energy_with_spin_orbit_eV_per_atom": -1.542, "band_gap_with_spin_orbit_eV": 0.52, "dimensions_of_bonding": 3, "is_polar": false, "nearest_neighbours_Å": {"Np–S": 2.53, "Li–S": 2.59}, "neighbours": {"Li1": "6 S (2 at 2.59, 2 at 2.60 and 2 at 2.86 Å) [LiS₆ octahedron, uneven bonds, angles 84 to 95°]", "Li2": "6 S (2 at 2.59, 2 at 2.71 and 2 at 2.75 Å) [LiS₆ octahedron, angles 86 to 95°]", "Li3": "6 S (2 at 2.60, 2 at 2.73 and 2 at 2.76 Å) [LiS₆ octahedron, angles 84 to 93°]", "Np": "6 S (2 at 2.53, 2 at 2.63 and 2 at 2.65 Å) [NpS₆ octahedron, angles 84 to 93°]", "S1": "1 Np at 2.53 Å and 5 Li (2 at 2.59, 2 at 2.60 and 1 at 2.76 Å)", "S2": "2 Np at 2.63 and 2.65 Å and 4 Li at 2.71 to 2.86 Å"}, "shortest_distances_of_other_pairs_Å": {"Li–Li": 3.5, "Li–Np": 3.59, "Np–Np": 3.94}, "lowest_mixture_of_other_formulas": [{"formula": "Li2S", "space_group": "Fm-3m", "share_of_atoms": 0.375, "formation_energy_eV_per_atom": -1.511, "structure_is_from": "the Materials Project"}, {"formula": "Li2NpS3", "space_group": "Cmmm", "share_of_atoms": 0.375, "formation_energy_eV_per_atom": -1.715, "structure_is_from": "our own calculations"}, {"formula": "NpS3", "space_group": "P2_1/m", "share_of_atoms": 0.25, "formation_energy_eV_per_atom": -1.451, "structure_is_by_analogy": true}], "energy_above_that_mixture_meV_per_atom": 42}, "structure": {"cell": {"a": 6.459, "b": 7.55, "c": 6.606, "beta": 110.25}, "sites": [["Li", "2e", 0, 0.1047, 0.25], ["Li", "2e", 0, 0.641, 0.25], ["Li", "2f", 0.5, 0.8827, 0.25], ["Np", "2f", 0.5, 0.3581, 0.25], ["S", "4g", 0.2469, 0.1273, 0.0119], ["S", "4g", 0.2624, 0.3862, 0.5005]], "relaxed_in": "r²SCAN", "before_relaxation": {"source": "a calculated one from the Alexandria database", "space_group": "P2/c", "cell": {"a": 6.466, "b": 7.52, "c": 6.607, "beta": 110.44}, "sites": [["Li", "2e", 0, 0.11, 0.25], ["Li", "2e", 0, 0.6378, 0.25], ["Li", "2f", 0.5, 0.8821, 0.25], ["Np", "2f", 0.5, 0.36, 0.25], ["S", "4g", 0.2479, 0.128, 0.0115], ["S", "4g", 0.261, 0.3851, 0.5004]]}}, "notes_on_the_results": {"notes": ["Through its 6 S, Li1 shares edges with 10 Li and 2 Np, and corners with 2 Li (Li–S–Li 175°) and 4 Np. Through its 6 S, Li2 shares edges with 8 Li and 4 Np, and corners with 4 Li (Li–S–Li 176°) and 2 Np. Through its 6 S, Li3 shares edges with 8 Li and 4 Np, and corners with 6 Li (Li–S–Li 175 to 176°). Through its 6 S, Np shares edges with 10 Li and 2 Np, and corners with 6 Li.", "The relaxed crystal is itself among the listed phases, one from Alexandria.", "Its gap is called direct or indirect in the zone of the magnetic cell, which is twice as large as the crystal's primitive cell and folds its bands. r²SCAN puts the filled 5f levels of neptunium too high and the empty ones too low, so the real gap may be much wider than r²SCAN's.", "Spin–orbit coupling changes the gap by at most a third, and on average narrows the direct gaps by under a third of the least one, so the bands are taken not to be inverted by it."]}, "run_times": {"relaxation_and_ground_state": ["The learned potential PET-OMat, first guess at the structure, which DFT may not use (16 atoms): 11 s on 4 vCPUs (AMD EPYC).", "r²SCAN single point, 6 runs (16 atoms): from 19 s (40 k-points, light settings) to 1.9 min (40 k-points, spin-polarised, light settings) on 4 vCPUs, summing to 4.6 min.", "r²SCAN single point, 12 runs (spin-polarised): from 13 s (32 atoms, 20 k-points, light settings) to 2.0 min (64 atoms, 12 k-points, light settings) on 16 vCPUs, summing to 7.9 min.", "r²SCAN relaxation (16 atoms, 60 k-points, spin-polarised, 7 steps): 2.2 min on 16 vCPUs (Intel Xeon).", "r²SCAN single point with band energies, 4 runs (32 atoms, spin-polarised): from 37 s (24 k-points, bands at 16 k-points) to 65 s (72 k-points, bands at 28 k-points) on 16 vCPUs, summing to 3.4 min.", "r²SCAN+SOC single point with band energies, 2 runs (32 atoms, 24 k-points): 3.6 min (bands at 16 k-points) and 37 min (with a search for the band edges over many further k-points) on 16 vCPUs (AMD EPYC).", "Together these used 15 vCPU-hours."]}}